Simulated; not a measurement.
{"what": "The passage of one Re atom through monolayer 1T-HfSe₂ with two Se vacancies, one in each face and as close as they can be.", "series": ["Metals through monolayer 1T-HfSe₂ with two Se vacancies, one in each face and as close as they can be (the metal changes)", "Re through openings in monolayer 1T-HfSe₂ (the opening changes)", "Re through sheets with two chalcogen vacancies, one in each face and as close as they can be (the sheet changes)"], "method": "Plane-wave PAW DFT in our DFT code, with a smooth cutoff about 450 eV, Gaussian smearing of 0.01 eV, a dipole correction and a search for lower electronic states at each minimum and top. Structures, and every value that names no other method, are from r²SCAN+rVV10 on Γ alone, at its own lattice constant. The values of HSE06+rVV10, rev-vdW-DF2, RPBE are single points at those structures, and not their own minima or saddles. HSE06's rVV10 has our DFT code's own fitted damping. RPBE has no dispersion. Each value under energies includes the change that r²SCAN+rVV10 gave on a Γ-centred 3×3 k-mesh. The periodic cell is neutral, with one guest, and the sheet free-standing, with no substrate, metal film or field. Energies are static, with no zero-point or thermal terms, and with collinear spin and no spin–orbit coupling.", "search": "The learned potential PET-MAD-S 1.6 proposed the structures: it dropped the atom on up to ten spots of each face (or of one, where they're alike) and put it at 16 random places in the sheet, all within 3.5 Å of the defect's middle, and relaxed 9 ways through, of which 2 had their minima relaxed in DFT. The minima and tops given here were then relaxed in r²SCAN+rVV10, with every atom free and the cell fixed, the tops by a climbing elastic band. The atom was also dropped into the widest channel in r²SCAN+rVV10 itself. The path is the lowest over all those hops, which may be joined through copies by symmetry. Hops that looked far lower than the highest weren't climbed. No path was tried on which the atom stays behind in place of one of the sheet's, so a lower route may exist. The landings and the path were chosen on the coarser k-mesh. In choosing the deepest minimum, three more within 0.15 eV of the lowest were also compared on the finer one.", "lab_check": "The barriers are unchecked, as we found no measured one for a metal's passage through a known opening. Against related measurements, mostly on supported sheets or bulk crystals, r²SCAN+rVV10 missed two of our marks. Taking a top under the free atom's energy plus 0.3 eV as passable, it gave 4 of 5 reported outcomes (3 of them inferred with DFT's help), but not the only one that was blocked, Au at bilayer silica. For K on graphene it gave a binding 46% (0.46 eV) stronger, and a height just over 7% lower, than those on graphite, against marks of 25% and 7%. It met our marks on 6 bond lengths in graphene's holes (1.2% off on average; 4 are EXAFS fits of N-doped carbon powders) and on adatoms' sites and magnetism (5 of 6 right, but not Co's site).", "known_errors": "The search can miss a lower path or minimum. A second one, with other random starts and twice the effort, moved 5 of 58 random cases' barriers by over 0.1 eV: one down by 0.4 eV (53%), and four up by 8 to 14%. Another learned potential led DFT to a barrier over 0.1 eV lower in 2 of 27 (by 4 to 5%), and to such a deeper minimum in 1 of 28 (by 7% of its binding). Cells about twice as large moved 10 barriers by 0.05 eV on average (1.5% of their mean, but 45% of the smallest), and their binding energies by up to 7%, though the cases that depend most on the k-mesh weren't among them. In 4 cases VASP, on the same structures, differed by up to 0.02 eV in the barrier (at most 8%) and up to 0.13 eV in the binding energy (29% of that one).", "definitions": "A minimum counts if the guest has pulled none of the sheet's atoms from its place and lies within 4.3 Å of the defect's axis, or else only where no other was found. A landing is the lowest such one that an atom dropped from that side relaxed into, which can lie within the sheet, or at which the proposed paths stopped at over 2.1 Å from the middle on that side, if the way from there has the same top. A barrier is the path's top over that landing, so it leaves out the energy to get away again afterwards. The binding energy is the free atom's and the empty sheet's, less that of the deepest minimum that counts, which needn't lie on the path. A height is over the sheet's middle plane, as that lies about the atom. The solid metal is hcp Re.", "doubts": ["Some of these results are doubtful; see the notes after them."], "empty_sheet": {"cell": "Hf16Se30", "unstrained_lattice_constant_A": 3.755, "faces_are_alike": true, "widest_straight_channel_radius_to_the_nuclei_A": 2.28, "cell_moment_muB": {"r²SCAN+rVV10": 2.0, "HSE06+rVV10": 2.0, "rev-vdW-DF2": 2.0, "RPBE": 2.0}, "about_the_moments": "On the finer k-mesh r²SCAN+rVV10 gives the cell 1.78 μB, so these moments, and the splitting of any levels, come partly from the coarser one.", "highest_filled_and_lowest_empty_level_from_the_upper_vacuum_eV": {"r²SCAN+rVV10": [-4.89, -4.8], "HSE06+rVV10": [-4.94, -4.68]}, "about": "This is the lowest form that was found from starts near the plain cut. One whose atoms have hopped to other sites could be lower.", "largest_move_as_the_opening_relaxed_A": 0.4}, "free_atom_moment_muB": {"r²SCAN+rVV10": 5.0, "HSE06+rVV10": 5.0, "rev-vdW-DF2": 5.0, "RPBE": 5.0}, "outcome": "In r²SCAN+rVV10 the opening holds the atom 2.3 eV more tightly than the perfect sheet does, so getting away costs more than passing.", "energies": {"barrier_from_above_eV": {"r²SCAN+rVV10": 1.22, "HSE06+rVV10": 1.33, "rev-vdW-DF2": 0.94, "RPBE": 1.03}, "binding_energy_eV": {"r²SCAN+rVV10": 5.92, "HSE06+rVV10": 5.62, "rev-vdW-DF2": 5.81, "RPBE": 4.82}, "top_over_the_free_atom_eV": {"r²SCAN+rVV10": -4.7, "HSE06+rVV10": -4.29, "rev-vdW-DF2": -4.87, "RPBE": -3.78}, "deepest_minimum_over_the_solid_metal_eV": {"r²SCAN+rVV10": 2.04}, "top_over_the_solid_metal_eV": {"r²SCAN+rVV10": 3.26}, "deepest_minimum_over_an_adatom_on_the_perfect_sheet_eV": {"r²SCAN+rVV10": -2.27, "HSE06+rVV10": -2.24, "rev-vdW-DF2": -1.58, "RPBE": -1.56}, "top_over_an_adatom_on_the_perfect_sheet_eV": {"r²SCAN+rVV10": -1.05, "HSE06+rVV10": -0.91, "rev-vdW-DF2": -0.65, "RPBE": -0.53}}, "agreement": {"barrier_from_above": "The 4 functionals span 0.39 eV (32% of r²SCAN+rVV10's value), and agree on the sign.", "binding_energy": "The 4 functionals span 1.10 eV (19% of r²SCAN+rVV10's value), and agree on the sign.", "top_over_the_free_atom": "The 4 functionals span 1.09 eV (23% of r²SCAN+rVV10's value), and agree on the sign."}, "rates": {"about": "log₁₀ of the passages a second of an atom at the upper landing, by Arrhenius's law with an assumed, and not calculated, attempt frequency of 10¹³ per second. It leaves out getting away on the far side, and the atom's leaving by easier ways.", "at_100_C": {"r²SCAN+rVV10": -3.5, "HSE06+rVV10": -5.0, "rev-vdW-DF2": 0.3, "RPBE": -0.9, "spread_in_decades": 5.3}, "at_400_C": {"r²SCAN+rVV10": 3.9, "HSE06+rVV10": 3.0, "rev-vdW-DF2": 6.0, "RPBE": 5.3, "spread_in_decades": 2.9}}, "landing_from_above": {"height_A": 1.39, "nearest_neighbours_A": {"Hf": [2.5, 2.52, 2.71], "Se": [2.86]}, "guest_hirshfeld_moment_muB": 0.79, "guest_bader_charge_e": -0.99, "sheet_bonds_opened": ["Hf–Se from 2.49 to 2.99 Å"], "largest_move_of_a_sheet_atom_A": 0.85, "cell_moment_muB": {"r²SCAN+rVV10": 1.0, "HSE06+rVV10": 1.0, "rev-vdW-DF2": 1.0, "RPBE": 1.0}, "highest_filled_and_lowest_empty_level_from_the_upper_vacuum_eV": {"r²SCAN+rVV10": [-5.57, -4.88], "HSE06+rVV10": [-5.76, -4.74]}}, "top_of_the_path": {"height_A": 0.86, "nearest_neighbours_A": {"Hf": [2.42, 2.56, 2.77], "Se": [2.67]}, "guest_hirshfeld_moment_muB": 0.08, "guest_bader_charge_e": -0.84, "largest_move_of_a_sheet_atom_A": 0.65, "cell_moment_muB": {"r²SCAN+rVV10": 1.0, "HSE06+rVV10": 1.0, "rev-vdW-DF2": 1.0, "RPBE": 1.0}, "about_the_moments": "On the finer k-mesh r²SCAN+rVV10 gives the cell 0.78 μB, so these moments, and the splitting of any levels, come partly from the coarser one.", "highest_filled_and_lowest_empty_level_from_the_upper_vacuum_eV": {"r²SCAN+rVV10": [-5.01, -4.84], "HSE06+rVV10": [-5.05, -4.73]}, "energy_of_bending_the_sheet_alone_eV": 1.58}, "path": {"about": "From above to below, in r²SCAN+rVV10, without the finer mesh. Energies count from the landing from above, and the images' include the smearing's entropy.", "steps": [{"minimum_eV": 0.0, "height_A": 1.39, "nearest_neighbours_A": {"Hf": [2.5, 2.52, 2.71], "Se": [2.86]}}, {"hop": "climbed", "top_eV": 0.2, "images_height_A": [1.39, 1.23, 1.19, 1.26, 1.34], "images_eV": [0.0, 0.13, 0.2, 0.15, 0.09], "images_cell_moment_muB": [1.0, 1.0, 1.0, 1.0, 1.0]}, {"minimum_eV": 0.09, "height_A": 1.34, "nearest_neighbours_A": {"Se": [2.51, 2.51], "Hf": [2.63, 2.63, 2.65]}}, {"hop": "climbed", "top_eV": 1.11, "images_height_A": [1.34, 1.16, 1.4, 0.86, 0.51, 0.05, -0.66], "images_eV": [0.09, 0.18, 0.01, 1.11, 0.97, 0.92, 0.87], "images_cell_moment_muB": [1.0, 1.0, 1.0, 1.0, 1.0, 1.0, 1.0], "its_dips_relaxed": [{"minimum_eV": 0.0, "height_A": 1.39, "nearest_neighbours_A": {"Hf": [2.51, 2.52, 2.71], "Se": [2.87]}}]}, {"minimum_eV": 0.87, "height_A": -0.66, "nearest_neighbours_A": {"Hf": [2.44, 2.54, 2.75], "Se": [2.65, 2.7]}}, {"hop": "climbed", "top_eV": 1.11, "images_height_A": [-0.66, -0.87, -1.27, -1.4, -1.39], "images_eV": [0.87, 1.11, 0.25, 0.0, 0.0], "images_cell_moment_muB": [1.0, 1.0, 1.0, 1.0, 1.0]}, {"minimum_eV": 0.0, "height_A": -1.39, "nearest_neighbours_A": {"Hf": [2.5, 2.52, 2.71], "Se": [2.86]}}], "crosses_this_far_from_the_axis_A": 0.3, "higher_paths_tops_eV": [1.26]}, "structures": {"about": "Cartesian positions in Å, from r²SCAN+rVV10, of the guest and of 24 of the sheet's atoms about its way.", "cell": [[15.019, 0.0, 0.0], [-7.51, 13.007, 0.0], [0.0, 0.0, 17.0]], "empty": ["Hf -1.10 1.91 0.00", "Hf -2.87 4.96 0.00", "Se -0.92 3.84 1.60", "Se -2.86 2.72 -1.60", "Hf 2.87 -4.96 0.00", "Hf 1.10 -1.91 0.00", "Se 2.86 -2.72 1.60", "Se 0.92 -3.84 -1.60", "Hf 3.10 1.79 -0.24", "Se 4.64 0.57 1.47", "Se 2.68 -0.51 -1.49", "Hf 0.95 4.90 -0.06", "Se 2.81 3.73 1.47", "Se 0.90 2.58 -1.49", "Hf 4.72 -1.63 -0.06", "Se 4.85 2.80 -1.69", "Se -4.85 -2.80 1.69", "Hf -4.72 1.63 0.06", "Se -2.68 0.51 1.49", "Se -4.64 -0.57 -1.47", "Hf -0.95 -4.90 0.06", "Hf -3.10 -1.79 0.24", "Se -0.90 -2.58 1.49", "Se -2.81 -3.73 -1.48"], "landing_from_above": ["Re 0.39 0.12 1.36", "Hf -0.87 1.81 -0.02", "Hf -2.83 4.89 -0.13", "Se -0.95 3.88 1.54", "Se -2.87 2.67 -1.61", "Hf 2.84 -4.92 -0.16", "Hf 1.23 -1.69 -0.15", "Se 2.91 -2.78 1.48", "Se 0.89 -3.87 -1.67", "Hf 2.42 1.39 0.09", "Se 4.59 0.48 1.54", "Se 2.93 -0.53 -1.73", "Hf 0.96 4.86 -0.04", "Se 2.72 3.73 1.55", "Se 0.93 2.77 -1.67", "Hf 4.74 -1.60 -0.06", "Se 4.63 2.68 -1.47", "Se -4.83 -2.78 1.77", "Hf -4.66 1.65 0.07", "Se -2.71 0.61 1.61", "Se -4.55 -0.58 -1.40", "Hf -0.90 -4.85 0.04", "Hf -3.03 -1.71 0.42", "Se -0.77 -2.49 1.53", "Se -2.79 -3.62 -1.39"], "top_of_the_path": ["Re 0.40 0.09 0.81", "Hf -1.33 1.90 0.24", "Hf -2.91 4.98 -0.02", "Se -1.05 3.97 1.72", "Se -2.97 2.72 -1.54", "Hf 2.85 -4.87 -0.26", "Hf 1.29 -1.68 -0.58", "Se 2.87 -2.70 1.26", "Se 0.89 -3.97 -1.87", "Hf 2.75 1.34 0.01", "Se 4.66 0.37 1.53", "Se 3.16 -0.49 -1.93", "Hf 0.94 4.76 0.13", "Se 2.78 3.65 1.61", "Se 0.74 2.48 -1.29", "Hf 4.83 -1.69 -0.21", "Se 4.67 2.71 -1.49", "Se -4.73 -2.77 1.71", "Hf -4.84 1.68 0.16", "Se -2.95 0.59 1.80", "Se -4.54 -0.49 -1.39", "Hf -0.89 -4.84 -0.03", "Hf -2.95 -1.63 0.35", "Se -0.61 -2.30 1.40", "Se -2.79 -3.60 -1.41"]}, "notes_on_the_results": {"doubts": ["The finer k-mesh moved r²SCAN+rVV10's binding energy from 5.56 to 5.92 eV, so it probably depends on the cell's size too."]}, "run_times": ["relaxation with r²SCAN+rVV10 in our DFT code (3 atoms): 8 s on 8 vCPUs (AMD EPYC).", "starting structures, relaxed by the learned potential PET-MAD-S 1.6 (46 atoms): 51 s on 4 vCPUs (AMD EPYC).", "r²SCAN+rVV10 relaxations in our DFT code, with searches for lower electronic states, 30 runs (46 to 47 atoms): 120 to 891 s each on 16 vCPUs (AMD EPYC, AMD EPYC 9755, Intel Xeon).", "a search for resting places and paths, by the learned potential PET-MAD-S 1.6 (47 atoms): 722 s on 8 vCPUs (AMD EPYC).", "r²SCAN+rVV10 climbing elastic band in our DFT code, with a search for lower electronic states at its top, 5 runs (47 atoms): 791 to 2,836 s each on 16 vCPUs (AMD EPYC, Intel Xeon).", "single points in our DFT code, with searches for lower electronic states, by r²SCAN+rVV10, rev-vdW-DF2, RPBE, 7 runs (1 to 47 atoms): 41 to 1,454 s each on 16 vCPUs (AMD EPYC, AMD EPYC 9755).", "HSE06+rVV10 single point in our DFT code, started from r²SCAN+rVV10's, with searches for lower electronic states, 2 runs (47 atoms): 24 to 44 s each on one H100.", "single points in our DFT code, with searches for lower electronic states, by r²SCAN+rVV10 (46 atoms): 202 s on 16 vCPUs (Intel Xeon).", "HSE06+rVV10 single point in our DFT code, started from r²SCAN+rVV10's, with searches for lower electronic states, 2 runs (1 to 46 atoms): 19 to 49 s each on one H200.", "r²SCAN+rVV10 relaxation of the solid metal in our DFT code (2 atoms): 11 s on 8 vCPUs (AMD EPYC)."]}